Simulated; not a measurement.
{"formula": "Zr6RuSe2", "space_group": "P-62m", "property": "orbital make-up of the electronic states", "method": {"name": "r²SCAN, with Löwdin's projections of the states", "program": "our DFT code", "known_error": "In our tests on 61 crystals, our DFT code and VASP agreed within 0.05 eV on a centre and 1 point on a share nine times in ten, but another choice of orbitals often changes a share by 10 to 60% of itself, and typically moves a centre by 0.1 eV, or by 0.3 for an early metal's d and 0.7 for a metal's p."}, "notes": ["Our DFT code projects the states on free atoms' orbitals, made orthogonal by Löwdin's method, and our own script averages over energy, so counts and shares are approximate.", "A shell's centre is the mean energy of the middle 80% of its filled states, over all its element's atoms, and its marks are the means around their 10% and 90% points. Its count includes its share of the bonds, so a formally empty shell has one too.", "Energies are from the Fermi level, and states are counted down to −12 eV, or −17 for Zr 4d and Se 4p. A shell may have gaps between its marks, so its centre is a mean and needn't be a level. Weight in a distant band can pull a mark far out, and the centre too.", "Densities of states are of both spins, and are converged to about 5%, except beside narrow peaks and in dips. Those at the Fermi level are averaged over about 0.1 eV, so beside a steep edge they take in its tail.", "The rest of the states lies in shells that aren't named, such as most elements' outer s, or in no orbital, as between the atoms. Most metals' empty p shells aren't projected on, so their neighbours' counts and shares take in part of that weight.", "These states are calculated without spin–orbit coupling, which would split Se 4p."], "structure": {"cell": {"a": 7.613, "c": 3.57}, "sites": [["Zr", "3f", 0.4152, 0, 0], ["Zr", "3g", 0.7457, 0, 0.5], ["Ru", "1a", 0, 0, 0], ["Se", "2d", "1/3", "2/3", 0.5]], "relaxed_in": "r²SCAN", "starting_structure": "a calculated one from the Alexandria database"}, "values": {"filled_shells": {"Zr 4d": {"electrons_per_atom": 3.1, "centre_eV": -1.95, "lower_mark_eV": -5.4, "upper_mark_eV": -0.3}, "Ru 4d": {"electrons_per_atom": 7.3, "centre_eV": -2.76, "lower_mark_eV": -3.4, "upper_mark_eV": -1.1}, "Se 4p": {"electrons_per_atom": 4.4, "centre_eV": -5.59, "lower_mark_eV": -6.6, "upper_mark_eV": -3.5}}, "states_at_the_fermi_level_per_eV_per_atom": 0.69, "mean_states_per_eV_per_atom_in_ranges_from_the_fermi_level": {"−1.5 to 0 eV": 0.88, "−0.3 to 0 eV": 0.99, "0 to 0.3 eV": 0.57, "0 to 1.5 eV": 0.69}, "shares_at_the_fermi_level_percent": {"Zr 4d": 80, "Ru 4d": 8, "Se 4p": 2, "the rest": 11}, "states_at_the_fermi_level_per_eV_per_atom_of_its_element": {"Zr 4d": 0.82, "Ru 4d": 0.48, "Se 4p": 0.052}}, "ground_state": {"method": "r²SCAN", "program": "our DFT code", "energy_above_hull_meV_per_atom": 64, "magnetic_order": "none"}, "notes_on_the_results": {"notes": ["Within 1.5 eV of the Fermi level the density of states, per eV and atom and averaged over about 0.1 eV, is highest (1.41) at −1.10 eV. It stays above half of that from −1.78 to −0.88 eV, which reaches beyond those 1.5 eV. Within 1.5 eV of the Fermi level it is lowest (0.48) at +0.30 eV."]}, "run_times": {"this_property": ["Our DFT code, r²SCAN single point with density of states (9 atoms, 360 k-points, 1,800-point k-mesh for the density of states): 26 s on 16 vCPUs (AMD EPYC)."]}}